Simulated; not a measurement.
{"formula": "RaHI", "space_group": "P4/nmm", "property": "relaxed structure and formation energy", "method": {"name": "r²SCAN+rVV10", "program": "dft", "known_error": "On compounds with a large volume per atom in our tests, it missed measured formation enthalpies by 0.06 eV per atom and volumes by 1.7% on average."}, "notes": ["A learned potential took the relaxation's first steps, and DFT finished it. No distortion of lower symmetry was looked for, except any that an order of spins or orbitals brings, so the crystal may be unstable against one.", "The values with spin–orbit coupling rest on a further run, with no atom moved. All the others leave it out.", "The hull is built from a list of measured and predicted phases of these elements, in the same method. Most of those were relaxed by a learned potential and then loosely by DFT, which in a few left the potential's cell as it was.", "The formation energy leaves out zero-point energy, which matters with so much hydrogen.", "The formation energy is relative to bcc Ra, H₂ molecules and solid I₂.", "Our list of phases has no other structure of this formula, so none was compared.", "Nearly all the compounds of Ra from which the hull is built are copies of like elements' compounds, so a missing competing phase is likelier than usual.", "Radium has no stable isotope, so this crystal is radioactive.", "The gap in r²SCAN+rVV10 is typically 20 to 30% too narrow, by our tests.", "With spin–orbit coupling a gap in r²SCAN+rVV10 is usually too narrow, so it needn't be nearer the real one than the gap without."], "values": {"formation_energy_eV_per_atom": -1.402, "energy_above_hull_meV_per_atom": 0, "cohesive_energy_eV_per_atom": 3.22, "band_gap_eV": 3.3, "gap_is_direct": true, "least_direct_gap_eV": 3.3, "density_g_per_cm3": 6.36, "volume_Å3_per_atom": 30.79, "magnetic_order": "none", "formation_energy_with_spin_orbit_eV_per_atom": -1.393, "band_gap_with_spin_orbit_eV": 3.18, "least_direct_gap_with_spin_orbit_eV": 3.18, "dimensions_of_bonding": 3, "is_polar": false, "nearest_neighbours_Å": {"Ra–H": 2.8, "H–I": 3.61}, "neighbours": {"Ra": "4 H at 2.80 Å and 5 I (4 at 3.67 and 1 at 3.76 Å) [1 more I at 4.04 Å]", "H": "4 Ra at 2.80 Å", "I": "4 H at 3.61 Å and 5 Ra (4 at 3.67 and 1 at 3.76 Å)"}, "lowest_mixture_of_other_formulas": [{"formula": "Ra2H3I", "space_group": "P-3m1", "share_of_atoms": 0.667, "formation_energy_eV_per_atom": -0.993, "structure_is_by_analogy": true}, {"formula": "RaI2", "space_group": "Pnma", "share_of_atoms": 0.333, "formation_energy_eV_per_atom": -2.064, "structure_is_by_analogy": true}], "energy_above_that_mixture_meV_per_atom": -52}, "structure": {"origin_choice": 2, "cell": {"a": 4.867, "c": 7.799}, "sites": [["Ra", "2c", 0.25, 0.25, 0.1763], ["H", "2a", 0.75, 0.25, 0], ["I", "2c", 0.25, 0.25, 0.6586]], "relaxed_in": "r²SCAN+rVV10", "before_relaxation": {"source": "a guess, made by putting other elements into another crystal's structure, with its cell estimated from like compounds, by learned potentials and a fit to DFT's volumes", "space_group": "P4/nmm", "origin_choice": 2, "cell": {"a": 4.941, "c": 8.004}, "sites": [["Ra", "2c", 0.25, 0.25, 0.1702], ["H", "2a", 0.75, 0.25, 0], ["I", "2c", 0.25, 0.25, 0.6616]]}}, "notes_on_the_results": {"notes": ["Through its 4 H and 5 I, Ra shares faces with 4 Ra, edges with 8 Ra, and corners with 4 Ra.", "The relaxed crystal is itself among the listed phases, one built by analogy with a form of BaHI.", "No moments survive from a start with parallel spins.", "The band gap is direct, at Z."]}, "run_times": {"relaxation_and_ground_state": ["The learned potential PET-MAD, first guess at the structure, which DFT may not use (6 atoms): 15 s on 4 vCPUs (AMD EPYC).", "r²SCAN+rVV10 single point, 3 runs (6 atoms): from 15 s (36 k-points) to 37 s (75 k-points, spin-polarised) on 4 vCPUs (Intel Xeon), summing to 81 s.", "r²SCAN+rVV10 relaxation (6 atoms, 75 k-points, 6 steps): 69 s on 4 vCPUs (Intel Xeon).", "r²SCAN+rVV10 single point with band energies, 2 runs (6 atoms, 75 k-points): 19 s (bands at 13 k-points) and 35 s (bands at 60 k-points) on 4 vCPUs (Intel Xeon).", "r²SCAN+rVV10+SOC single point with band energies (6 atoms, 36 k-points, bands at 9 k-points): 64 s on 4 vCPUs (Intel Xeon).", "r²SCAN+rVV10+SOC single point with band energies (6 atoms, 36 k-points, with a search for the band edges over many further k-points): 49 s on 16 vCPUs (Intel Xeon).", "Together these used 32 vCPU-minutes."]}}